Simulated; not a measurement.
{"formula": "TlHgAs3S6", "space_group": "P2_1/c", "property": "relaxed structure and formation energy", "method": {"name": "r²SCAN", "program": "our DFT code", "known_error": "On compounds other than oxides and halides in our tests, it missed measured formation enthalpies by 0.06 eV per atom and volumes by 1.6% on average. Its competing phases and elements may have used any of our builds. Put on one zero, their energies agreed within 0.13 meV per atom in nine of ten, but about one magnetic run in fifty ended in another state."}, "notes": ["The values with spin–orbit coupling rest on a further run, with no atom moved. All the others leave it out. In our tests on six compounds, our DFT code and VASP differed by 0.01 eV per atom on average in the coupling's effect on the formation energy.", "The hull is built from a list of measured and predicted phases of these elements, in the same method. Most of those were relaxed by a learned potential and then loosely by DFT, which in a few left the potential's cell as it was.", "Without spin–orbit coupling, which lowers free atoms of Tl, Pb, Bi and Po, the cohesive energy is too high.", "A label such as As1 counts that element's sites, in the structure's order.", "Our list of phases has no other structure of this formula, so none was compared.", "The gap in r²SCAN is typically 20 to 30% too narrow, by our tests."], "caution": "Some of these results are doubtful; see the notes after them.", "values": {"formation_energy_eV_per_atom": -0.243, "energy_above_hull_meV_per_atom": 0, "cohesive_energy_eV_per_atom": 2.87, "band_gap_eV": 1.84, "gap_is_direct": false, "least_direct_gap_eV": 1.89, "density_g_per_cm3": 4.71, "volume_Å3_per_atom": 26.37, "magnetic_order": "none", "formation_energy_with_spin_orbit_eV_per_atom": -0.229, "band_gap_with_spin_orbit_eV": 1.8, "least_direct_gap_with_spin_orbit_eV": 1.84, "dimensions_of_bonding": 3, "is_polar": false, "nearest_neighbours_Å": {"As–S": 2.18, "Hg–S": 2.41, "Tl–S": 3.11}, "neighbours": {"Tl": "7 S at 3.11 to 3.68 Å [1 more S at 3.85 Å]", "Hg": "5 S (2 at 2.41 and 3 at 2.84 to 3.27 Å, the nearest two 169° apart) [1 more S at 3.45 Å]", "As1, As2 and As3": "3 S at 2.18 to 2.36 Å [AsS₃ trigonal pyramid]", "S1": "1 As at 2.24 Å, 2 Hg at 2.41 and 3.16 Å and 1 Tl at 3.68 Å", "S2": "2 As at 2.29 and 2.31 Å (97° apart) and 2 Tl at 3.43 and 3.44 Å", "S3": "1 As at 2.18 Å, 1 Hg at 2.84 Å and 1 Tl at 3.11 Å", "S4": "2 As at 2.25 and 2.36 Å (93° apart) and 1 Hg at 3.27 Å", "S5": "1 As at 2.25 Å, 1 Hg at 2.41 Å (As–S–Hg 105°) and 2 Tl at 3.30 and 3.33 Å", "S6": "2 As at 2.27 and 2.30 Å (100° apart) and 1 Tl at 3.57 Å"}, "shortest_distances_of_other_pairs_Å": {"Hg–As": 3.59, "Tl–As": 3.69}, "lowest_mixture_of_other_formulas": [{"formula": "As2S3", "space_group": "P2_1/c", "share_of_atoms": 0.455, "formation_energy_eV_per_atom": -0.168, "structure_is_from": "the Materials Project"}, {"formula": "TlAsS2", "space_group": "P2_1/c", "share_of_atoms": 0.364, "formation_energy_eV_per_atom": -0.332, "structure_is_from": "the Materials Project"}, {"formula": "HgS", "space_group": "P3_221", "share_of_atoms": 0.182, "formation_energy_eV_per_atom": -0.24, "structure_is_from": "the Materials Project"}], "energy_above_that_mixture_meV_per_atom": -2}, "measured": ["Measured at an unlisted temperature: a = 5.948 Å, b = 11.404 Å, c = 17.036 Å and β = 110.29° (Engel et al., Zeitschrift für Kristallographie 161, 159, 1982; COD 9008305). The relaxed volume is 7.0% larger. In the measured cell, the relaxed fractional coordinates put every atom within 0.16 Å of its measured place.", "Measured: density 5.036 g/cm³ (simonite, single crystal, calculated from cell, X-ray cell).", "Measured: volume 24.63 Å³/atom (diffraction)."], "structure": {"cell": {"a": 6.103, "b": 11.759, "c": 17.183, "beta": 109.79}, "sites": [["Tl", "4e", 0.0689, 0.1157, 0.1912], ["Hg", "4e", 0.1805, 0.5986, 0.0973], ["As", "4e", 0.3123, 0.1661, 0.9176], ["As", "4e", 0.4061, 0.633, 0.931], ["As", "4e", 0.4477, 0.1308, 0.7466], ["S", "4e", 0.063, 0.6402, 0.9513], ["S", "4e", 0.2232, 0.6415, 0.7892], ["S", "4e", 0.2478, 0.1555, 0.3814], ["S", "4e", 0.3489, 0.636, 0.6169], ["S", "4e", 0.3698, 0.5565, 0.2419], ["S", "4e", 0.493, 0.1776, 0.0568]], "relaxed_in": "r²SCAN", "before_relaxation": {"source": "a measured one from the Crystallography Open Database", "space_group": "P2_1/c", "cell": {"a": 5.948, "b": 11.404, "c": 17.036, "beta": 110.29}, "sites": [["Tl", "4e", 0.0673, 0.1161, 0.1818], ["Hg", "4e", 0.161, 0.6019, 0.0975], ["As", "4e", 0.3164, 0.1584, 0.9175], ["As", "4e", 0.4128, 0.6308, 0.932], ["As", "4e", 0.451, 0.1301, 0.7485], ["S", "4e", 0.0571, 0.6419, 0.9502], ["S", "4e", 0.2166, 0.6394, 0.7882], ["S", "4e", 0.2576, 0.1581, 0.3798], ["S", "4e", 0.333, 0.6313, 0.6131], ["S", "4e", 0.3658, 0.5607, 0.243], ["S", "4e", 0.4859, 0.1728, 0.058]]}}, "notes_on_the_results": {"notes": ["DFT reaches this structure both by itself and after a learned potential has taken the relaxation's first steps. No distortion of lower symmetry was looked for, except any that an order of spins or orbitals brings, so the crystal may be unstable against one.", "Its volume ends 7% larger than in the measured structure from which it began, which is beyond the usual error.", "Through its 7 S, Tl shares a face with 1 As, edges with 1 Hg and 1 As, and corners with 4 Tl, 3 Hg and 5 As. Through its 5 S, Hg shares edges with 1 Tl and 1 Hg, and corners with 3 Tl and 6 As. Through its 3 S, As1 shares corners with 2 Tl, 2 Hg and 2 As (As–S–As 93 to 100°). Through its 3 S, As2 shares a face with 1 Tl, and corners with 1 Tl, 2 Hg and 2 As (As–S–As 97 to 100°). Through its 3 S, As3 shares an edge with 1 Tl, and corners with 2 Tl, 2 Hg and 2 As (As–S–As 93 to 97°).", "The formation energy is relative to hcp Tl, solid Hg, black As (not its usual form) and orthorhombic S₈.", "The relaxed crystal is itself among the listed phases, one from the Materials Project, and the Materials Project or the COD lists a sample in its space group.", "No moments survive from a start with parallel spins.", "The band gap is indirect, from the zone-boundary point k = (0.5, 0, 0) to a point near k = (0.4, 0.01, −0.64). At their nearest, the two edges' k-points lie 0.15 Å⁻¹ apart. The least direct gap lies at a point near k = (0.44, 0, −0.79). Here k is in the reciprocal axes of the conventional cell."]}, "run_times": {"relaxation_and_ground_state": ["The learned potential PET-MAD, first guess at the structure, which DFT may not use (44 atoms): 18 s on 4 vCPUs (AMD EPYC).", "Our DFT code, r²SCAN single point, 2 runs (44 atoms, 8 k-points, spin-polarised): 18 to 19 s each on 16 vCPUs (AMD EPYC).", "Our DFT code, r²SCAN single point (44 atoms, 6 k-points): 25 s on 4 vCPUs (AMD EPYC).", "Our DFT code, r²SCAN relaxation, 4 runs (44 atoms): from 19 s (6 k-points, 5 steps) to 53 s (8 k-points, 10 steps) on 16 vCPUs (AMD EPYC), summing to 2.0 min.", "Our DFT code, r²SCAN single point with band energies, 3 runs (44 atoms, 8 k-points): from 28 s (bands at 21 k-points) to 42 s (bands at 36 k-points) on 16 vCPUs (AMD EPYC), summing to 1.7 min.", "Our DFT code, r²SCAN+SOC single point with band energies (44 atoms, 6 k-points, bands at 14 k-points): 58 s on 16 vCPUs (AMD EPYC).", "Together these used 87 vCPU-minutes."]}}